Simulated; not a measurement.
{"formula": "Bi2O3", "space_group": "P1", "property": "relaxed structure and formation energy", "method": {"name": "r²SCAN", "program": "dft", "known_error": "On oxides and halides in our tests, it missed measured formation enthalpies by 0.07 eV per atom and volumes by 1% on average. Its competing phases and elements may have used any of our builds. Put on one zero, their energies agreed within 0.13 meV per atom in nine of ten, but about one magnetic run in fifty ended in another state."}, "notes": ["A learned potential took the relaxation's first steps, and DFT finished it. No distortion of lower symmetry was looked for, except any that an order of spins or orbitals brings, so the crystal may be unstable against one.", "The values with spin–orbit coupling rest on a further run, with no atom moved. All the others leave it out. In our tests on four compounds of Pb, formation energies lay 0.12 eV per atom below measured enthalpies on average without the coupling, and 0.03 below with it.", "The hull is built from a list of measured and predicted phases of these elements, in the same method. Most of those were relaxed by a learned potential and then loosely by DFT, which in a few left the potential's cell as it was.", "Without spin–orbit coupling, which lowers free atoms of Tl, Pb, Bi and Po, the cohesive energy is too high.", "A label such as Bi1 counts that element's sites, in the structure's order.", "The formation energy is relative to rhombohedral Bi and O₂ molecules.", "With spin–orbit coupling a gap in r²SCAN is usually too narrow, so it needn't be nearer the real one than the gap without."], "caution": "Some of these results are doubtful; see the notes after them.", "values": {"formation_energy_eV_per_atom": -1.232, "energy_above_hull_meV_per_atom": 51, "cohesive_energy_eV_per_atom": 3.85, "band_gap_eV": 2.1, "gap_is_direct": false, "least_direct_gap_eV": 2.12, "density_g_per_cm3": 8.92, "volume_Å3_per_atom": 17.36, "magnetic_order": "none", "formation_energy_with_spin_orbit_eV_per_atom": -1.06, "band_gap_with_spin_orbit_eV": 1.79, "least_direct_gap_with_spin_orbit_eV": 1.82, "dimensions_of_bonding": 3, "is_polar": true, "nearest_neighbours_Å": {"Bi–O": 2.08}, "neighbours": {"Bi1": "4 O at 2.12 to 2.34 Å [BiO₄, all to one side, with angles of 82 to 170°]", "Bi2 and Bi3": "5 O at 2.14 to 2.44 Å", "Bi4": "6 O (5 at 2.18 to 2.45 and 1 at 2.99 Å) [2 more O at 3.53 to 3.60 Å]", "Bi5": "6 O (3 at 2.10 to 2.21 and 3 at 2.73 to 2.89 Å) [BiO₃ trigonal pyramid]", "Bi6": "5 O (4 at 2.11 to 2.41 and 1 at 2.97 Å) [1 more O at 3.31 Å]", "Bi7": "7 O (3 at 2.14 to 2.25 and 4 at 2.52 to 3.02 Å)", "Bi8": "5 O at 2.08 to 2.51 Å", "O1": "3 Bi (1 at 2.15, 1 at 2.18 and 1 at 2.33 Å)", "O2 and O3": "3 Bi at 2.14 to 2.45 Å", "O4": "4 Bi (2 at 2.14 to 2.22 and 2 at 2.73 to 2.97 Å, the nearest two 129° apart)", "O5, O6 and O9": "4 Bi (3 at 2.11 to 2.41 and 1 at 2.75 to 2.89 Å)", "O7": "4 Bi (1 at 2.10, 2 at 2.41 to 2.52 and 1 at 2.99 Å)", "O8": "4 Bi (3 at 2.15 to 2.44 and 1 at 2.86 Å)", "O10": "3 Bi (1 at 2.12, 1 at 2.34 and 1 at 2.42 Å)", "O11": "3 Bi (1 at 2.08, 1 at 2.32 and 1 at 2.36 Å)", "O12": "4 Bi (2 at 2.12 to 2.14, 1 at 2.51 and 1 at 3.02 Å, the nearest two 127° apart)"}, "shortest_distances_of_other_pairs_Å": {"Bi–Bi": 3.58}, "lowest_mixture_of_other_formulas": [{"formula": "Bi25O38", "space_group": "P1", "share_of_atoms": 0.995, "formation_energy_eV_per_atom": -1.247, "structure_is_from": "the Materials Project"}, {"formula": "Bi", "share_of_atoms": 0.005}], "energy_above_that_mixture_meV_per_atom": 8}, "measured": ["Measured on Bi2O3 (phase not stated): band gap 2.8 eV (300 K, direct).", "Measured on Bi2O3 (β, tetragonal, P-421c): band gap 2.58 eV.", "Measured on Bi2O3 (α): band gap 2.85 eV (indirect).", "Measured on Bi2O3 (tetragonal): band gap 2.78 eV.", "Measured on Bi2O3 (P21/c): cohesive energy 1735.6 kJ/mol (298 K, standard enthalpy of atomisation).", "Measured on Bi2O3 (P21/c): cohesive energy 1735.6 kJ/mol (298 K, enthalpy of atomisation at 298.15 K).", "Measured on Bi2O3 (monoclinic, P21/c): cohesive energy 3.573 eV per atom (0 K).", "Measured on Bi2O3 (α, P21/c): density 9.4 g/cm³ (X-ray density).", "Measured on Bi2O3 (α (bismite), P21/c): density 9.371 g/cm³ (X-ray).", "Measured on Bi2O3 (α (bismite), P21/c): density 9.371 g/cm³ (298 K, X-ray density).", "Measured on Bi2O3 (P21/c): formation enthalpy -573.9 kJ/mol.", "Measured on Bi2O3 (P-421c): volume 16.88 Å³/atom (diffraction).", "Measured on Bi2O3 (P-421c): volume 16.91 Å³/atom (diffraction)."], "structure": {"cell": {"a": 7.165, "b": 7.525, "c": 7.551, "alpha": 65.29, "beta": 89.68, "gamma": 71.59}, "sites": [["Bi", "1a", 0, 0, 0], ["Bi", "1a", -0.0019, 0.0253, 0.4974], ["Bi", "1a", 0.0115, 0.4973, 0.0149], ["Bi", "1a", 0.4852, 0.071, 0.212], ["Bi", "1a", 0.4893, 0.5371, 0.2527], ["Bi", "1a", 0.508, 0.9629, 0.7913], ["Bi", "1a", 0.5071, 0.5053, 0.7487], ["Bi", "1a", 0.9965, 0.5371, 0.5259], ["O", "1a", 0.0101, 0.8626, 0.3144], ["O", "1a", 0.1405, 0.1905, 0.2673], ["O", "1a", 0.315, 0.8305, 0.6729], ["O", "1a", 0.3257, 0.4241, 0.593], ["O", "1a", 0.3335, 0.9748, 0.0143], ["O", "1a", 0.3386, 0.3949, 0.0014], ["O", "1a", 0.6512, 0.6066, 0.4304], ["O", "1a", 0.6522, 0.6433, 0.0012], ["O", "1a", 0.6726, 0.0823, 0.9727], ["O", "1a", 0.6757, 0.227, 0.3258], ["O", "1a", 0.9298, 0.7175, 0.6805], ["O", "1a", 0.9528, 0.3237, 0.8712]], "relaxed_in": "r²SCAN", "before_relaxation": {"source": "a calculated one from the Alexandria database", "space_group": "P1", "cell": {"a": 7.242, "b": 7.578, "c": 7.677, "alpha": 65.27, "beta": 89.88, "gamma": 71.6}, "sites": [["Bi", "1a", 0, 0, 0], ["Bi", "1a", 0.0023, 0.022, 0.4966], ["Bi", "1a", 0.0086, 0.5044, 0.0104], ["Bi", "1a", 0.4808, 0.0735, 0.2143], ["Bi", "1a", 0.4929, 0.5321, 0.2603], ["Bi", "1a", 0.5073, 0.9636, 0.7949], ["Bi", "1a", 0.5108, 0.4995, 0.7535], ["Bi", "1a", 0.9967, 0.5331, 0.5297], ["O", "1a", 0.0168, 0.8572, 0.3141], ["O", "1a", 0.1399, 0.1976, 0.2642], ["O", "1a", 0.319, 0.8355, 0.6683], ["O", "1a", 0.3321, 0.4087, 0.5991], ["O", "1a", 0.3317, 0.9668, 0.0203], ["O", "1a", 0.342, 0.4036, 0.0078], ["O", "1a", 0.6583, 0.6008, 0.4407], ["O", "1a", 0.6585, 0.635, 0.0081], ["O", "1a", 0.6696, 0.0914, 0.9713], ["O", "1a", 0.67, 0.2114, 0.347], ["O", "1a", 0.93, 0.7224, 0.679], ["O", "1a", 0.9509, 0.3286, 0.8646]]}}, "notes_on_the_results": {"notes": ["Through its 4 to 7 O, each Bi shares edges with 1 to 8 Bi, and corners with 4 to 9 Bi.", "The crystal lies 51 meV per atom above another structure of this formula, a measured one (COD 1526458) in space group P2_1/c. That structure has a formation energy of −1.284 eV per atom and 16.7 Å³ per atom, and is listed with 20 atoms in its primitive cell. On its own mesh of k-points, that structure's gap is 2.8 eV in r²SCAN.", "No moments survive from a start with parallel spins.", "The band gap is indirect, from the zone-boundary point k = (0.5, 0, 0) to a point near k = (0.37, −0.09, 0.11). At their nearest, the two edges' k-points lie 0.17 Å⁻¹ apart. The least direct gap lies at a point near k = (0.41, −0.06, 0.09). Here k is in the reciprocal axes of the conventional cell.", "Without spin–orbit coupling, a wide gap in r²SCAN of an oxide of Bi is typically within about 10% of the measured edge of absorption."]}, "run_times": {"relaxation_and_ground_state": ["The learned potential PET-MAD, first guess at the structure, which DFT may not use (20 atoms): 15 s on 4 vCPUs (AMD EPYC).", "r²SCAN single point, 2 runs (20 atoms): 17 s (36 k-points, spin-polarised) and 24 s (120 k-points) on 16 vCPUs (AMD EPYC).", "r²SCAN single point (20 atoms, 3×3×3 k-mesh): 20 s on 4 vCPUs (AMD EPYC).", "r²SCAN relaxation (20 atoms, 36 k-points, 7 steps): 24 s on 16 vCPUs (Intel Xeon).", "r²SCAN single point with band energies, 3 runs (20 atoms, 36 k-points): from 14 s (bands at 30 k-points) to 28 s (bands at 125 k-points) on 16 vCPUs (AMD EPYC), summing to 61 s.", "r²SCAN+SOC single point with band energies, 2 runs (20 atoms, 3×3×3 k-mesh): 34 s (bands at 14 k-points) and 35 s (with a search for the band edges over many further k-points) on 16 vCPUs (AMD EPYC).", "Together these used 54 vCPU-minutes."]}}